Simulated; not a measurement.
{"formula": "Ca3Ge4", "space_group": "P6_3/m", "property": "Bader charges", "method": {"name": "r²SCAN, with Bader's analysis of the density", "program": "our DFT code", "known_error": "In our tests on over 100 crystals, our DFT code's and VASP's mean charges of an element differed by 0.01 e in the median, and by about 0.3 e at most, in perchlorates, where our DFT code's match a calculation with all the electrons."}, "notes": ["Sites are numbered by element in the order of the structure's list, and are given only where an element's atoms differ by 0.05 e or more.", "A Bader charge is not an oxidation state: in a salt it's usually smaller, and in an alloy it also counts how the atoms share the space.", "Our own script averages the atoms' charges, and gives any maximum of the density on a bond between two like atoms of a non-metal or metalloid to those atoms."], "caution": "The crystal's structure or ground state is in some doubt; see the notes after the results.", "structure": {"cell": {"a": 8.711, "c": 15.166}, "sites": [["Ca", "2a", 0, 0, 0.25], ["Ca", "2b", 0, 0, 0], ["Ca", "2c", "1/3", "2/3", 0.25], ["Ca", "12i", 0.0914, 0.4252, 0.5997], ["Ge", "2d", "2/3", "1/3", 0.25], ["Ge", "4f", "1/3", "2/3", 0.0526], ["Ge", "6h", 0.3697, 0.0563, 0.25], ["Ge", "12i", 0.0897, 0.3462, 0.1049]], "relaxed_in": "r²SCAN", "starting_structure": "a calculated one from the Materials Project"}, "values": {"mean_charges_e": {"Ca": 1.37, "Ge": -1.03}, "charges_of_unlike_sites_e": {"Ge1": -1.0, "Ge2": -0.82, "Ge3": -0.82, "Ge4": -1.21}, "mean_basin_volumes_Å3": {"Ca": 14.9, "Ge": 30.4}}, "ground_state": {"method": "r²SCAN", "program": "our DFT code", "energy_above_hull_meV_per_atom": 13, "magnetic_order": "none"}, "notes_on_the_results": {"notes": ["The remaining notes are on the crystal's structure and ground state.", "Learned potentials relaxed some other structures of this formula and put them higher, and DFT didn't calculate them, so one may still be lower.", "In r²SCAN, a gap as narrow as this crystal's is often half the real one, or less."]}, "run_times": {"this_property": ["Our DFT code, r²SCAN single point with Bader charges (42 atoms, 75 k-points): 22 s on 16 vCPUs (AMD EPYC)."]}}